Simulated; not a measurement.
{"formula": "RhF3", "space_group": "R-3c", "property": "Seebeck coefficient against doping and temperature", "of": {"carriers": "holes"}, "method": {"name": "Boltzmann equation at a constant relaxation time, on r²SCAN's bands with spin–orbit coupling", "program": "The DFT code and BoltzTraP2 26.3.1"}, "notes": ["BoltzTraP2 interpolated the bands from 206 k-points that symmetry leaves distinct, and misses further points near the edges by about 2 meV.", "Each mass is that of one parabolic band with as many holes and the same conductivity or Seebeck coefficient. Those are of the holes alone, and count the undoped crystal's own among them.", "The values without an axis are for grains of all orientations side by side.", "While one sign of carrier conducts, the coefficient depends on how the relaxation time changes with energy, and not on its length. The second set of values has scattering in proportion to the density of states, which in doped crystals missed measurements by more, nearly always falling short, and sometimes had the wrong sign.", "Doping only moves the Fermi level in the static crystal's bands, which is crude at 10²¹ per cm³. Phonon drag and polarons are left out, and whether the crystal can be so doped or so heated isn't calculated.", "The remaining notes are on the crystal's structure and ground state.", "In our tests on compounds of Rh, Ir, Pd, Pt or Au with oxygen or a halogen, the gap in r²SCAN was typically 30 to 50% narrower than HSE06's, which may itself be too wide."], "caution": "Some of these results are doubtful; see the notes after them.", "values": {"net_doping_per_cm3": [1e+18, 1e+19, 1e+20, 1e+21], "seebeck_coefficient_microvolt_per_K": {"300 K": [663, 466, 276, 142], "600 K": [811, 613, 417, 234], "900 K": [341, 660, 472, 277]}, "seebeck_coefficient_with_scattering_by_density_of_states_microvolt_per_K": {"300 K": [575, 377, 186, 28], "600 K": [705, 507, 310, 132], "900 K": [467, 584, 391, 204]}, "seebeck_coefficient_by_axis_microvolt_per_K": {"a": {"300 K": [665, 467, 278, 142], "600 K": [812, 613, 417, 234], "900 K": [320, 659, 471, 277]}, "c": {"300 K": [660, 462, 273, 142], "600 K": [811, 613, 416, 234], "900 K": [379, 661, 472, 278]}}, "conductivity_over_relaxation_time_1e18_per_ohm_m_s": {"300 K": [0.007, 0.07, 0.68, 5.1], "600 K": [0.0041, 0.041, 0.41, 3.6], "900 K": [0.0048, 0.03, 0.3, 2.8]}, "conductivity_over_relaxation_time_by_axis_1e18_per_ohm_m_s": {"a": {"300 K": [0.0067, 0.067, 0.65, 5.0], "600 K": [0.004, 0.039, 0.39, 3.5], "900 K": [0.0047, 0.029, 0.29, 2.7]}, "c": {"300 K": [0.0077, 0.077, 0.74, 5.5], "600 K": [0.0044, 0.044, 0.44, 3.9], "900 K": [0.005, 0.033, 0.32, 3.1]}}, "undoped_seebeck_coefficient_microvolt_per_K": {"900 K": -437}, "undoped_seebeck_coefficient_with_scattering_by_density_of_states_microvolt_per_K": {"900 K": -214}, "undoped_seebeck_coefficient_by_axis_microvolt_per_K": {"a": {"900 K": -456}, "c": {"900 K": -399}}, "undoped_conductivity_over_relaxation_time_1e18_per_ohm_m_s": {"900 K": 0.0048}, "undoped_conductivity_over_relaxation_time_by_axis_1e18_per_ohm_m_s": {"a": {"900 K": 0.0048}, "c": {"900 K": 0.0048}}, "undoped_carriers_of_each_sign_per_cm3": {"900 K": 4.4e+17}, "fermi_level_below_the_valence_band_top_eV": {"300 K": [-0.13, -0.07, -0.01, 0.07], "600 K": [-0.35, -0.23, -0.11, 0.01], "900 K": [-0.59, -0.42, -0.24, -0.06]}, "conductivity_mass_in_electron_masses": {"300 K": [4.0, 4.0, 4.2, 5.5], "600 K": [6.8, 6.9, 6.9, 7.7], "900 K": [9.4, 9.4, 9.4, 10]}, "seebeck_mass_in_electron_masses": {"300 K": [3.7, 3.7, 3.9, 5.6], "600 K": [5.9, 5.9, 5.9, 6.4], "900 K": [6.0, 6.1, 6.1, 6.1]}, "highest_power_factor_over_relaxation_time_1e10_W_per_m_K2_s": {"300 K": 10, "600 K": 20, "900 K": 22}, "doping_at_that_power_factor_per_cm3": {"300 K": 1e+21, "600 K": 1e+21, "900 K": 1e+21}, "seebeck_coefficient_at_that_power_factor_microvolt_per_K": {"300 K": 142, "600 K": 234, "900 K": 277}, "gap_of_these_bands_eV": 1.36}, "structure": {"cell": {"a": 4.884, "c": 13.603}, "sites": [["Rh", "6b", 0, 0, 0], ["F", "18e", 0.3344, 0, 0.25]], "relaxed_in": "r²SCAN", "starting_structure": "a measured one from the Crystallography Open Database"}, "ground_state": {"method": "r²SCAN", "program": "dft", "energy_above_hull_meV_per_atom": 0, "magnetic_order": "none"}, "notes_on_the_results": {"notes": ["The undoped crystal's own electrons and holes change the coefficient by 10 μV/K or more up to 10¹⁸ per cm³ at 900 K, and the second set's often at heavier doping and lower temperature too. Those values hang on the gap, and on giving electrons and holes the same relaxation time. r²SCAN usually makes a gap too narrow. HSE06 gives these bands a gap of 3.12 eV.", "The bands have a gap of 1.36 eV, against a gap of 1.37 eV without spin–orbit coupling.", "Within 0.3 eV of their top, the valence bands have maxima at Γ (one valley).", "The undoped values hang on the gap, and the coefficient above all on the assumption that electrons and holes have the same relaxation time. At 300 and 600 K the gap is too wide for the sums to give them.", "The highest power factor is sought among the dopings of 10¹⁷ to 10²¹ per cm³ that give the coefficient the carriers' own sign, and leave the Fermi level within 0.5 eV of the gap. At 300, 600 and 900 K it is still rising at one of those limits."], "on_the_method": {"known_error": "In our only tests with gaps over 1 eV in r²SCAN, on three oxides and TiCoSb, whose gaps reach 2.2 eV, it fell short of all 14 measured coefficients, typically by a third."}}, "run_times": {"this_property": ["r²SCAN+SOC single point with band energies, 2 runs (8 atoms, 100 k-points): 6 s (bands at 49 k-points) and 11 s (bands at 197 k-points) on 16 vCPUs (AMD EPYC).", "BoltzTraP2, band interpolation and Boltzmann transport (8 atoms, 9 bands, 206 irreducible k-points): 7 s on 4 vCPUs (AMD EPYC).", "BoltzTraP2, band interpolation and search for valleys (8 atoms, 9 bands, 206 irreducible k-points): 3 s on 4 vCPUs (AMD EPYC).", "Together these used 5.2 vCPU-minutes."]}}